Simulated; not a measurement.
{"formula": "Sc2Zr3In3", "space_group": "Pmmm", "property": "Bader charges", "method": {"name": "r²SCAN, with Bader's analysis of the density", "program": "our DFT code", "known_error": "In our tests on over 100 crystals, our DFT code's and VASP's mean charges of an element differed by 0.01 e in the median, and by about 0.3 e at most, in perchlorates, where our DFT code's match a calculation with all the electrons."}, "notes": ["Sites are numbered by element in the order of the structure's list, and are given only where an element's atoms differ by 0.05 e or more.", "A Bader charge is not an oxidation state: in a salt it's usually smaller, and in an alloy it also counts how the atoms share the space.", "Our own script averages the atoms' charges, and gives any maximum of the density on a bond between two like atoms of a non-metal or metalloid to those atoms.", "Electrons between the atoms, as in an electride, count as an atom's unless the density has a maximum there."], "caution": "The crystal's structure or ground state is in some doubt; see the notes after the results.", "structure": {"cell": {"a": 4.514, "b": 4.559, "c": 8.701}, "sites": [["Sc", "2q", 0, 0, 0.2526], ["Zr", "1e", 0, 0.5, 0], ["Zr", "2t", 0.5, 0.5, 0.2551], ["In", "1b", 0.5, 0, 0], ["In", "1d", 0.5, 0, 0.5], ["In", "1g", 0, 0.5, 0.5]], "relaxed_in": "r²SCAN", "starting_structure": "a calculated one from the Alexandria database"}, "values": {"mean_charges_e": {"Sc": 1.27, "Zr": 0.4, "In": -1.24}, "charges_of_unlike_sites_e": {"Zr1": 0.15, "Zr2": 0.52, "In1": -1.56, "In2": -1.17, "In3": -1.01}, "mean_basin_volumes_Å3": {"Sc": 13.2, "Zr": 21.9, "In": 28.9}}, "ground_state": {"method": "r²SCAN", "program": "our DFT code", "energy_above_hull_meV_per_atom": 55, "magnetic_order": "antiferromagnetic"}, "notes_on_the_results": {"notes": ["The remaining notes are on the crystal's structure and ground state.", "DFT often gives a metal weak moments that the real one lacks, so this one's may not be real."]}, "run_times": {"this_property": ["Our DFT code, r²SCAN single point with Bader charges (16 atoms, 270 k-points, spin-polarised): 56 s on 16 vCPUs (AMD EPYC)."]}}